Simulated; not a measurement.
{"formula": "Sr6AsS4", "space_group": "Cmcm", "property": "electric field gradients and quadrupole couplings", "method": {"name": "r²SCAN+rVV10", "program": "dft", "known_error": "In our tests on 74 crystals, none a known magnet or with a U, 83 quadrupole couplings lay typically 10% from the measured ones, but small ones can be far off, and in four salts with nearly degenerate d orbitals Fe's Mössbauer splittings were mostly 1.6 to 3 times too large."}, "notes": ["The gradients are for atoms at rest. Vzz is the tensor's principal value of largest size. A coupling is the size of eQVzz/h, for the isotope's tabulated quadrupole moment Q (Stone, IAEA, INDC(NDS)-0833, 2021). A site's number counts its element's sites in the structure's order.", "The gradients are those of the magnetic state, whose order, uneven filling of the orbitals or slight distortion can give a site a gradient or an asymmetry that the structure's symmetry forbids. Where it makes a site's atoms differ, the largest is given. An NQR line leaves out the hyperfine field of that order, which would split it.", "The remaining notes are on the crystal's structure and ground state.", "r²SCAN+rVV10 can give a metal moments that are too large, or that the real one lacks, and can choose the wrong order."], "caution": "Some of these results are doubtful; see the notes after them.", "structure": {"cell": {"a": 4.3, "b": 13.972, "c": 21.493}, "sites": [["Sr", "4a", 0, 0, 0], ["Sr", "4c", 0, 0.1776, 0.25], ["Sr", "8f", 0, 0.2731, 0.5855], ["Sr", "8f", 0, 0.4545, 0.1667], ["As", "4c", 0, 0.8408, 0.25], ["S", "8f", 0, 0.0926, 0.123], ["S", "8f", 0, 0.3622, 0.0426]], "relaxed_in": "r²SCAN+rVV10", "starting_structure": "a calculated one from the Alexandria database"}, "values": {"sites": {"Sr1": {"Vzz_1e21_V_per_m2": -2.49, "asymmetry": 0.2, "isotope": "87Sr", "quadrupole_coupling_size_MHz": 18.4, "highest_NQR_line_MHz": 3.05}, "Sr2": {"Vzz_1e21_V_per_m2": -1.05, "asymmetry": 0.72, "isotope": "87Sr", "quadrupole_coupling_size_MHz": 7.75, "highest_NQR_line_MHz": 1.24}, "Sr3": {"Vzz_1e21_V_per_m2": 5.22, "asymmetry": 0.22, "isotope": "87Sr", "quadrupole_coupling_size_MHz": 38.5, "highest_NQR_line_MHz": 6.39}, "Sr4": {"Vzz_1e21_V_per_m2": 2.9, "asymmetry": 0.58, "isotope": "87Sr", "quadrupole_coupling_size_MHz": 21.4, "highest_NQR_line_MHz": 3.46}, "As": {"Vzz_1e21_V_per_m2": -9.63, "asymmetry": 0.91, "Vzz_axis": "along a", "isotope": "75As", "quadrupole_coupling_size_MHz": 72.4, "highest_NQR_line_MHz": 40.9}, "S1": {"Vzz_1e21_V_per_m2": -0.8, "asymmetry": 0.16, "isotope": "33S", "quadrupole_coupling_size_MHz": 1.34, "highest_NQR_line_MHz": 0.675}, "S2": {"Vzz_1e21_V_per_m2": -0.61, "asymmetry": 0.22, "isotope": "33S", "quadrupole_coupling_size_MHz": 1.03, "highest_NQR_line_MHz": 0.517}}}, "ground_state": {"method": "r²SCAN+rVV10", "program": "dft", "energy_above_hull_meV_per_atom": 47, "magnetic_order": "ferromagnetic", "kind_of_order_is_decided_in_this_method": false}, "notes_on_the_results": {"notes": ["By Löwdin's projections, As's p orbital along the axis of Vzz holds 1.41 electrons, and the two across it 1.34 each on average. These counts move charge from anions to cations, so they compare only between sites with like neighbours, and to about 0.03 electron. In our tests an imbalance of under 0.2 electron followed the gradient poorly.", "At Sr1, Sr2, Sr3, Sr4, S1 and S2, a coarser mesh of k-points may change the gradient by up to a quarter, or by 0.04 × 10²¹ V/m² where it is small.", "Where the asymmetry is near 1, Vzz's sign and axis say little.", "The remaining notes are on the crystal's structure and ground state.", "The magnetic order is undecided, since a rougher run with opposed spins, which are slight within the atomic spheres, ended near or below parallel spins and wasn't followed up.", "The ground state's bands, in r²SCAN+rVV10, touch or overlap only slightly, and that functional can close a real gap."]}, "run_times": {"this_property": ["r²SCAN+rVV10 single point with electric field gradients, 2 runs (22 atoms, spin-polarised): 67 s (160 k-points) and 2.1 min (300 k-points) on 16 vCPUs (AMD EPYC).", "r²SCAN+rVV10 single point (22 atoms, 160 k-points, spin-polarised): 1.8 min on 16 vCPUs (AMD EPYC).", "Together these used 81 vCPU-minutes."]}}